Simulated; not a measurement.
{"material": "amorphous Si₇₀C₁₃H₁₂N₅ at 2.350 g/cm³", "nominal_atomic_percent": {"C": 13.0, "H": 12.0, "N": 5.0, "Si": 70.0}, "how_its_cells_were_made": "Learned potentials (NEPs) cooled 6 melts of about 108 atoms (starting temperature 2800 to 3200 K) at 6.1 to 110 K/ps, at the stated density. Of several coolings of each, the amorphous one of lowest energy was annealed by the learned potential PET-MAD. The amorphous ones were 1 from NEP89 and 5 from the NEP fitted to PBEsol. VASP, in r²SCAN+rVV10 without spin, then relaxed each glass's atoms at 0 K. Springs hindered gas molecules from forming while it was hot. The density is an input. So fast a quench leaves far more dangling bonds than a real film has, and the composition may really crystallise or unmix.", "cell": "Number 1 of 6. One cell's values scatter about the glass's.", "atoms_in_the_cell": {"C": 14, "H": 13, "N": 5, "Si": 75}, "structure": {"method": "A learned potential's quench, last relaxed in r²SCAN+rVV10 by our DFT code.", "cubic_cell_side_angstrom": 11.855, "positions_angstrom": {"C": [[5.43, 9.53, 6.08], [7.27, 8.32, 1.06], [11.74, 7.87, 4.15], [0.07, 2.02, 5.68], [9.57, 1.11, 3.8], [7.23, 8.16, 3.99], [9.54, 8.96, 5.89], [7.39, 11.43, 1.69], [7.58, 11.15, 4.96], [7.69, 9.91, 8.03], [9.55, 9.83, 2.94], [5.09, 10.05, 2.99], [9.68, 0.28, 6.97], [11.65, 10.92, 4.91]], "H": [[0.65, 5.73, 9.48], [9.91, 7.21, 8.05], [3.55, 3.45, 3.45], [3.12, 6.72, 7.87], [1.62, 5.09, 4.58], [1.48, 3.59, 3.71], [8.94, 4.0, 1.66], [6.05, 2.25, 10.41], [3.23, 8.67, 4.8], [11.21, 5.2, 3.43], [1.7, 8.1, 6.22], [9.89, 6.34, 9.62], [1.06, 4.42, 1.42]], "N": [[5.16, 9.97, 0.01], [9.63, 6.97, 2.27], [5.24, 8.16, 8.55], [7.35, 7.2, 6.78], [9.32, 6.2, 4.94]], "Si": [[2.72, 0.63, 4.05], [3.58, 8.29, 8.12], [6.97, 1.03, 5.59], [2.39, 11.68, 0.82], [10.94, 1.78, 2.66], [2.77, 3.68, 10.65], [10.52, 6.5, 3.68], [6.62, 3.0, 2.7], [3.37, 11.7, 9.25], [1.16, 1.13, 7.0], [9.06, 4.56, 5.62], [10.63, 9.41, 4.44], [10.76, 10.71, 9.87], [3.84, 4.61, 0.73], [2.95, 1.38, 11.02], [8.34, 7.6, 5.41], [6.64, 11.38, 8.55], [6.3, 9.8, 4.48], [6.17, 4.96, 8.95], [3.41, 1.73, 7.7], [4.94, 11.17, 6.88], [4.43, 6.68, 11.65], [7.64, 4.36, 10.65], [1.04, 10.88, 3.5], [1.85, 9.63, 11.59], [10.63, 0.65, 5.34], [3.47, 9.41, 6.1], [9.54, 1.52, 11.35], [6.46, 8.61, 7.37], [10.42, 10.24, 1.28], [1.17, 5.17, 6.0], [0.47, 7.35, 5.86], [0.57, 4.39, 10.17], [3.89, 8.53, 2.82], [11.09, 0.67, 8.3], [5.81, 7.11, 9.85], [9.07, 6.25, 10.85], [11.24, 3.66, 6.45], [4.43, 1.32, 5.62], [6.09, 0.98, 1.67], [1.21, 10.74, 6.24], [10.65, 8.16, 7.19], [11.73, 4.65, 0.55], [0.94, 2.25, 4.01], [0.14, 0.1, 1.47], [1.24, 8.56, 2.94], [5.3, 1.4, 11.38], [10.54, 6.64, 0.77], [3.32, 5.27, 6.94], [0.15, 9.74, 8.17], [6.31, 4.4, 0.79], [7.66, 8.1, 11.03], [8.46, 8.29, 2.5], [4.03, 3.87, 8.66], [5.66, 7.03, 3.61], [5.16, 5.36, 5.33], [8.12, 1.21, 7.7], [10.99, 3.09, 8.75], [5.33, 11.12, 10.52], [8.68, 10.51, 6.51], [11.72, 0.72, 10.87], [8.82, 2.7, 9.47], [8.53, 11.39, 3.32], [8.3, 2.53, 4.27], [4.18, 11.68, 2.45], [10.04, 3.17, 1.08], [7.04, 5.45, 6.82], [8.5, 9.96, 9.85], [0.11, 8.54, 0.81], [6.2, 6.7, 1.33], [4.82, 3.32, 4.22], [6.24, 9.91, 1.42], [3.86, 8.79, 0.43], [2.12, 9.64, 9.32], [8.56, 11.37, 0.16]]}}, "density": {"method": "It's an input.", "g_per_cm3": 2.35}, "pressure": {"method": "The static pressure at that density, in r²SCAN+rVV10 by our DFT code.", "known_error": "It was within 1.5 GPa of VASP's in 19 films. It depends on the quench, and isn't a prediction of a deposited film's stress.", "gpa": -1.6}, "thermal_conductivity": {"method": "Calculated by the harmonic theory of Allen and Feldman, in r²SCAN+rVV10 without spin, by our plane-wave PAW DFT code. That relaxed the cell's atoms again at its volume, to 0.003 eV/Å, and found its force constants by perturbation theory, at 500 eV and the k-point (¼, ¼, ¼). They were interpolated to 4×4×4 wavevectors, with the long-ranged forces of the Born charges. A mode's diffusivity sums its couplings to the others by the heat flux, and we gave that sum's delta function a Gaussian's standard deviation of 1.3 meV, which is four spacings of the lower half of the modes. The modes have Bose–Einstein statistics, and the structure is frozen at every temperature. Anharmonicity, the long free paths of sound waves, any electrons' heat and a film's interfaces are left out.", "known_error": "It failed its check, and can read far too low. For 17 films of silicon nitride, silicon and carbon at room temperature, it gave a median 0.7 of the measured value, and 0.4 to 1.0 for eight in ten. It told them apart no better than one constant does. Hydrogenated silicon came out at a third of the measured value, and a bulk diamond-like carbon at under a tenth. Three carbon films read 0.8 to 1.5 at room temperature, and 0.4 to 0.9 at 100 K.", "cautions": ["Some of these results are doubtful; see the notes after them."], "at_300_k_w_per_m_k": 0.668, "along_x_y_and_z_at_300_k_w_per_m_k": [0.686, 0.592, 0.725], "by_temperature_w_per_m_k": {"100 K": 0.355, "150 K": 0.494, "200 K": 0.579, "250 K": 0.633, "300 K": 0.668, "400 K": 0.708, "500 K": 0.729, "600 K": 0.741}, "notes_on_the_results": {"cautions": ["In this cell, halving or doubling the Gaussian changes the value at 100 K by 15%."]}}, "dielectric_response": {"method": "Perturbation theory in r²SCAN+rVV10 by our DFT code, on a shifted 2×2×2 mesh, with the ions' part from the harmonic modes at Γ. One soft mode can dominate that part in a cell.", "known_error": "These weren't checked against measurements, and defect levels in a quenched cell's gap can inflate them. In 16 cells the electronic constant was a median 7% above that of a method in VASP, and the static one 11%.", "electronic_dielectric_constant": 15.7, "static_dielectric_constant": 19.2, "mean_born_charges_e": {"C": -3.07, "H": -0.66, "N": -3.5, "Si": 0.92}}, "run_times": ["r²SCAN+rVV10 relaxation, perturbation theory with a field and Allen–Feldman sums in our DFT code (107 atoms): 853 s on 16 vCPUs (AMD EPYC)."]}